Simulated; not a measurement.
{"formula": "NpF5", "space_group": "I4/m", "property": "magnetic ordering temperature, exchange couplings and magnons", "method": {"name": "r²SCAN+rVV10 fit to collinear orders' energies, with a classical Monte Carlo", "program": "The DFT code and UppASD 6.0.2", "known_error": "Our tests had too few crystals with such spins to give its error."}, "notes": ["These values belong to the calculated collinear order, which may well not be the real one, and another order would have others.", "The couplings are from the energies of collinear orders, with the relaxed crystal held. 20 runs were made, in cells of up to 24 atoms. The k-meshes have 24 to 72 points. The order's distortion, which is averaged out of the structure, is left out of these runs too. It lowers the calculated order, so the model can understate that order's stability and its ordering temperature.", "The Curie–Weiss temperature is much rougher than an ordering temperature, and can have the wrong sign where couplings compete.", "With the same couplings, quantum spins S would have mean-field and Curie–Weiss temperatures (S + 1)/S times as large as these classical ones.", "The remaining notes are on the crystal's structure and ground state.", "A partly filled 5f shell has several states in r²SCAN, and a calculation can end in one that is up to 0.1 eV per atom above the lowest, with another gap and another ranking of the magnetic orders.", "The ground state's moments on neptunium are the spins alone, without the orbital moments that spin–orbit coupling brings. The real moments on neptunium, and their order, may be quite different, or they may vanish.", "r²SCAN puts the filled 5f levels of neptunium too high and the empty ones too low, so the real gap may be much wider than r²SCAN's, as it was by 1.5 to 2 eV in our tests of three dioxides.", "r²SCAN+rVV10 can choose the wrong magnetic order, or give one to a crystal that really has none."], "caution": "Some of these results are doubtful; see the notes after them.", "structure": {"cell": {"a": 6.332, "c": 4.464}, "sites": [["Np", "2a", 0, 0, 0], ["F", "2b", 0, 0, 0.5], ["F", "8h", 0.1107, 0.2969, 0]], "relaxed_in": "r²SCAN+rVV10", "starting_structure": "a calculated one from the Alexandria database"}, "values": {"neel_temperature_K": null}, "ground_state": {"method": "r²SCAN+rVV10", "program": "dft", "energy_above_hull_meV_per_atom": 22, "magnetic_order": "antiferromagnetic"}, "notes_on_the_results": {"notes": ["The fit is too poor for any of the figures below to be given as a value. Such a misfit comes from couplings of more than two spins, from orbitals that are filled differently in different orders, or from longer couplings than could be fitted.", "They are fitted to E = −Σ J e·e over pairs of unit vectors, so a positive J favours parallel spins. There are 7 couplings, out to 9.0 Å, which take in those of longer bonds. Of the couplings, 5 are too small to tell from none, and taken as none. The fit misses the energies by 12 meV per spin, where those energies span 69 meV per spin. The spins are Np 2.0 μB, by the orders' net moments. Spin–orbit coupling is left out, and the functional describes the f moments of Np badly, so what follows may be far from the truth.", "The chief couplings in meV, each with the first atom's number of such neighbours and how their spins lie: Np–Np +22.6 (2 at 4.46 Å, opposed), −6.9 (4 at 8.95 Å, opposed).", "All of one atom's couplings add up to: Np −17.7 meV. In such a sum each counts as positive where it favours this order. In the model, parallel spins lie 18 meV per spin below this order, with the structure held.", "Cooled in UppASD, the model ends in a spiral or canted state, 45 meV per spin below this order. In that state the Np–Np pairs at 4.46 Å that are opposed in this order have a mean cosine of +1.00.", "In a classical Monte Carlo (UppASD) the cooled state orders at 184 K, against 281 K in mean field. That state isn't the collinear order that was calculated. The order's stiffness depends on distant couplings, which stand in for all longer ones, so the Monte Carlo's figure is rough. The Curie–Weiss temperature is +68 K for these classical spins.", "The remaining notes are on the crystal's structure and ground state.", "Learned potentials relaxed some other structures of this formula and put them higher, and DFT didn't calculate them, so one may still be lower.", "In its magnetic order, a distortion strains the crystal by up to 1.3% and shifts atoms by up to 0.02 Å, which is averaged out in the structure that is given."]}, "run_times": {"this_property": ["r²SCAN+rVV10 single point, 14 runs (spin-polarised): from 23 s to 2.6 min (both of those: 24 atoms, 36 k-points) on 16 vCPUs, summing to 18 min.", "r²SCAN+rVV10 single point, 6 runs (spin-polarised): from 27 s to 1.7 min (both of those: 12 atoms, 48 k-points) on 4 vCPUs, summing to 6.7 min.", "UppASD, classical Heisenberg Monte Carlo temperature scan with the model's ground state (2 spins and 6 couplings per cell, supercells of some thousands of spins): 26 s on 16 vCPUs (Intel Xeon).", "Together these used 5.5 vCPU-hours."]}}